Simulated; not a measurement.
{"series": "on several surfaces: first SiH₃(NiPr₂) binds at X–H and loses NiPr₂ as HNiPr₂; and in this step H₂O replaces the grafted group's H with OH, releasing H₂", "what_changes": "the surface", "about": "These values are gathered from the members' own records, and the series may have further members that aren't given here. A pair of members is compared in the methods that have both. The methods disagree on it if two put it in opposite orders, each by more than any stated margin, and it's otherwise too close to tell if one is within that margin. Signs are counted likewise. A percentage is null where the mean size is within the margin. Agreement between methods doesn't show that they're right.", "quantities": [{"quantity": "the barrier from the lowest earlier minimum on the surface to the saddle, in eV", "methods_and_checks": [{"for": ["amorphous InGaZnO₄ with 6.9 OH per nm²"], "about": "Plane-wave PAW DFT on slabs in the DFT code, with no zero-point terms. A learned potential proposed the structures, r²SCAN+rVV10 converged them, and any other method is a single point on those. This sort of step missed our check against measurements. Against 4 measured apparent activation energies, of silanes with silica's OH and of water with Al–CH₃, with zero-point terms added, r²SCAN+rVV10 was off by 0.27 eV on average (31% of their mean size), and too low in 2. On the same structures the error was 0.26 eV (30%) in HSE06-D3(BJ), 0.28 eV (33%) in rev-vdW-DF2, 0.48 eV (56%) in RPBE. Of 5 differences over 0.3 eV between those cases, r²SCAN+rVV10 had the right sign in 3, and was off by 0.45 eV (55%) on average. One reference was measured in supercritical CO₂, and one is our slope through two measured rates. No barrier of a metal precursor, or on a nitride, was checked. As a rough test of energies, one molecule's ligand exchanges in r²SCAN+rVV10 released this share of a whole cycle's measured heat, which includes the film's condensation: 72% for Al₂O₃. RPBE has no dispersion term, so can put a state that dispersion binds, as it does a large adsorbed molecule, far too high. The methods' agreement is therefore also counted without it."}, {"for": ["amorphous SiO₂ with 4.1 OH per nm²", "α-cristobalite SiO₂(101) with 4.9 single silanols per nm²"], "about": "Plane-wave PAW DFT on slabs in the DFT code, with no zero-point terms. A learned potential proposed the structures, r²SCAN+rVV10 converged them, and any other method is a single point on those. This sort of step missed our check against measurements. Against 4 measured apparent activation energies, of silanes with silica's OH and of water with Al–CH₃, with zero-point terms added, r²SCAN+rVV10 was off by 0.27 eV on average (31% of their mean size), and too low in 2. On the same structures the error was 0.26 eV (30%) in HSE06-D3(BJ), 0.28 eV (33%) in rev-vdW-DF2, 0.48 eV (56%) in RPBE. Of 5 differences over 0.3 eV between those cases, r²SCAN+rVV10 had the right sign in 3, and was off by 0.45 eV (55%) on average. One reference was measured in supercritical CO₂, and one is our slope through two measured rates. No barrier of a metal precursor, or on a nitride, was checked. As a rough test of energies, one molecule's ligand exchanges in r²SCAN+rVV10 released this share of a whole cycle's measured heat, which includes the film's condensation: 72% for Al₂O₃. RPBE has no dispersion term, so can put a state that dispersion binds, as it does a large adsorbed molecule, far too high. The methods' agreement is therefore also counted without it. A value “on a cluster” is a hybrid's on the slab, corrected to the named method on a cluster that is cut from it, and so isn't independent of that hybrid's."}], "members": [{"member": "amorphous InGaZnO₄ with 6.9 OH per nm²", "note": "Its own record lists a doubt. It counts from the gas bound at another site. It lies at whichever site of one amorphous patch its own search chose, so a difference from another member can be that of their sites.", "r²SCAN+rVV10": 1.44, "HSE06-D3(BJ)": 1.52, "rev-vdW-DF2": 1.35, "RPBE": 1.19, "ωB97M-V": 1.59}, {"member": "amorphous SiO₂ with 4.1 OH per nm²", "note": "It lies at whichever site of one amorphous patch its own search chose, so a difference from another member can be that of their sites.", "r²SCAN+rVV10": 1.08, "CCSD(T) on a cluster": 1.46, "HSE06-D3(BJ)": 1.21, "rev-vdW-DF2": 1.15, "RPBE": 1.46, "ωB97M-V": 1.39}, {"member": "α-cristobalite SiO₂(101) with 4.9 single silanols per nm²", "r²SCAN+rVV10": 1.2, "CCSD(T) on a cluster": 1.55, "HSE06-D3(BJ)": 1.34, "rev-vdW-DF2": 1.24, "RPBE": 1.51, "ωB97M-V": 1.5}], "agreement": {"margin": 0.03, "all methods but RPBE and CCSD(T) on a cluster": {"on_each_member's_sign": {"agree": 3, "disagree": 0}, "on_each_pair's_order": {"agree": 3, "disagree": 0}}, "all methods": {"on_each_member's_sign": {"agree": 3, "disagree": 0}, "on_each_pair's_order": {"agree": 1, "disagree": 2}}, "HSE06-D3(BJ) against r²SCAN+rVV10": {"on_each_member's_sign": {"agree": 3, "disagree": 0}, "on_each_pair's_order": {"agree": 3, "disagree": 0}, "mean_difference": 0.117, "mean_absolute_difference_as_percent_of_the_mean_size": 9.4, "mean_absolute_difference_in_changes_between_members_as_percent_of_their_mean_size": 16.7}, "rev-vdW-DF2 against r²SCAN+rVV10": {"on_each_member's_sign": {"agree": 3, "disagree": 0}, "on_each_pair's_order": {"agree": 3, "disagree": 0}, "mean_difference": 0.00667, "mean_absolute_difference_as_percent_of_the_mean_size": 5.4, "mean_absolute_difference_in_changes_between_members_as_percent_of_their_mean_size": 44.4}, "ωB97M-V against r²SCAN+rVV10": {"on_each_member's_sign": {"agree": 3, "disagree": 0}, "on_each_pair's_order": {"agree": 3, "disagree": 0}, "mean_difference": 0.253, "mean_absolute_difference_as_percent_of_the_mean_size": 20.4, "mean_absolute_difference_in_changes_between_members_as_percent_of_their_mean_size": 44.4}, "RPBE against r²SCAN+rVV10": {"on_each_member's_sign": {"agree": 3, "disagree": 0}, "on_each_pair's_order": {"agree": 1, "disagree": 2}, "mean_difference": 0.147, "mean_absolute_difference_as_percent_of_the_mean_size": 25.3, "mean_absolute_difference_in_changes_between_members_as_percent_of_their_mean_size": 175.0}, "CCSD(T) on a cluster against r²SCAN+rVV10": {"on_each_member's_sign": {"agree": 2, "disagree": 0}, "on_each_pair's_order": {"agree": 1, "disagree": 0}, "mean_difference": 0.365, "mean_absolute_difference_as_percent_of_the_mean_size": 32.0, "mean_absolute_difference_in_changes_between_members_as_percent_of_their_mean_size": 25.0}}}, {"quantity": "the largest rise on the whole way from the reactants to the products, any desorption included, in eV", "methods_and_checks": [{"for": ["amorphous InGaZnO₄ with 6.9 OH per nm²"], "about": "Plane-wave PAW DFT on slabs in the DFT code, with no zero-point terms. A learned potential proposed the structures, r²SCAN+rVV10 converged them, and any other method is a single point on those. This sort of step missed our check against measurements. Against 4 measured apparent activation energies, of silanes with silica's OH and of water with Al–CH₃, with zero-point terms added, r²SCAN+rVV10 was off by 0.27 eV on average (31% of their mean size), and too low in 2. On the same structures the error was 0.26 eV (30%) in HSE06-D3(BJ), 0.28 eV (33%) in rev-vdW-DF2, 0.48 eV (56%) in RPBE. Of 5 differences over 0.3 eV between those cases, r²SCAN+rVV10 had the right sign in 3, and was off by 0.45 eV (55%) on average. One reference was measured in supercritical CO₂, and one is our slope through two measured rates. No barrier of a metal precursor, or on a nitride, was checked. As a rough test of energies, one molecule's ligand exchanges in r²SCAN+rVV10 released this share of a whole cycle's measured heat, which includes the film's condensation: 72% for Al₂O₃. RPBE has no dispersion term, so can put a state that dispersion binds, as it does a large adsorbed molecule, far too high. The methods' agreement is therefore also counted without it."}, {"for": ["amorphous SiO₂ with 4.1 OH per nm²", "α-cristobalite SiO₂(101) with 4.9 single silanols per nm²"], "about": "Plane-wave PAW DFT on slabs in the DFT code, with no zero-point terms. A learned potential proposed the structures, r²SCAN+rVV10 converged them, and any other method is a single point on those. This sort of step missed our check against measurements. Against 4 measured apparent activation energies, of silanes with silica's OH and of water with Al–CH₃, with zero-point terms added, r²SCAN+rVV10 was off by 0.27 eV on average (31% of their mean size), and too low in 2. On the same structures the error was 0.26 eV (30%) in HSE06-D3(BJ), 0.28 eV (33%) in rev-vdW-DF2, 0.48 eV (56%) in RPBE. Of 5 differences over 0.3 eV between those cases, r²SCAN+rVV10 had the right sign in 3, and was off by 0.45 eV (55%) on average. One reference was measured in supercritical CO₂, and one is our slope through two measured rates. No barrier of a metal precursor, or on a nitride, was checked. As a rough test of energies, one molecule's ligand exchanges in r²SCAN+rVV10 released this share of a whole cycle's measured heat, which includes the film's condensation: 72% for Al₂O₃. RPBE has no dispersion term, so can put a state that dispersion binds, as it does a large adsorbed molecule, far too high. The methods' agreement is therefore also counted without it. A value “on a cluster” is a hybrid's on the slab, corrected to the named method on a cluster that is cut from it, and so isn't independent of that hybrid's."}], "members": [{"member": "amorphous InGaZnO₄ with 6.9 OH per nm²", "note": "Its own record lists a doubt. It counts from the gas bound at another site. It lies at whichever site of one amorphous patch its own search chose, so a difference from another member can be that of their sites.", "r²SCAN+rVV10": 1.44, "HSE06-D3(BJ)": 1.52, "rev-vdW-DF2": 1.35, "RPBE": 1.19, "ωB97M-V": 1.59}, {"member": "amorphous SiO₂ with 4.1 OH per nm²", "note": "It lies at whichever site of one amorphous patch its own search chose, so a difference from another member can be that of their sites.", "r²SCAN+rVV10": 1.08, "CCSD(T) on a cluster": 1.46, "HSE06-D3(BJ)": 1.21, "rev-vdW-DF2": 1.15, "RPBE": 1.46, "ωB97M-V": 1.39}, {"member": "α-cristobalite SiO₂(101) with 4.9 single silanols per nm²", "r²SCAN+rVV10": 1.2, "CCSD(T) on a cluster": 1.55, "HSE06-D3(BJ)": 1.34, "rev-vdW-DF2": 1.24, "RPBE": 1.51, "ωB97M-V": 1.5}], "agreement": {"margin": 0.03, "all methods but RPBE and CCSD(T) on a cluster": {"on_each_member's_sign": {"agree": 3, "disagree": 0}, "on_each_pair's_order": {"agree": 3, "disagree": 0}}, "all methods": {"on_each_member's_sign": {"agree": 3, "disagree": 0}, "on_each_pair's_order": {"agree": 1, "disagree": 2}}, "HSE06-D3(BJ) against r²SCAN+rVV10": {"on_each_member's_sign": {"agree": 3, "disagree": 0}, "on_each_pair's_order": {"agree": 3, "disagree": 0}, "mean_difference": 0.117, "mean_absolute_difference_as_percent_of_the_mean_size": 9.4, "mean_absolute_difference_in_changes_between_members_as_percent_of_their_mean_size": 16.7}, "rev-vdW-DF2 against r²SCAN+rVV10": {"on_each_member's_sign": {"agree": 3, "disagree": 0}, "on_each_pair's_order": {"agree": 3, "disagree": 0}, "mean_difference": 0.00667, "mean_absolute_difference_as_percent_of_the_mean_size": 5.4, "mean_absolute_difference_in_changes_between_members_as_percent_of_their_mean_size": 44.4}, "ωB97M-V against r²SCAN+rVV10": {"on_each_member's_sign": {"agree": 3, "disagree": 0}, "on_each_pair's_order": {"agree": 3, "disagree": 0}, "mean_difference": 0.253, "mean_absolute_difference_as_percent_of_the_mean_size": 20.4, "mean_absolute_difference_in_changes_between_members_as_percent_of_their_mean_size": 44.4}, "RPBE against r²SCAN+rVV10": {"on_each_member's_sign": {"agree": 3, "disagree": 0}, "on_each_pair's_order": {"agree": 1, "disagree": 2}, "mean_difference": 0.147, "mean_absolute_difference_as_percent_of_the_mean_size": 25.3, "mean_absolute_difference_in_changes_between_members_as_percent_of_their_mean_size": 175.0}, "CCSD(T) on a cluster against r²SCAN+rVV10": {"on_each_member's_sign": {"agree": 2, "disagree": 0}, "on_each_pair's_order": {"agree": 1, "disagree": 0}, "mean_difference": 0.365, "mean_absolute_difference_as_percent_of_the_mean_size": 32.0, "mean_absolute_difference_in_changes_between_members_as_percent_of_their_mean_size": 25.0}}}, {"quantity": "the saddle's energy from the gas, in eV", "methods_and_checks": [{"for": ["amorphous InGaZnO₄ with 6.9 OH per nm²"], "about": "Plane-wave PAW DFT on slabs in the DFT code, with no zero-point terms. A learned potential proposed the structures, r²SCAN+rVV10 converged them, and any other method is a single point on those. This sort of step missed our check against measurements. Against 4 measured apparent activation energies, of silanes with silica's OH and of water with Al–CH₃, with zero-point terms added, r²SCAN+rVV10 was off by 0.27 eV on average (31% of their mean size), and too low in 2. On the same structures the error was 0.26 eV (30%) in HSE06-D3(BJ), 0.28 eV (33%) in rev-vdW-DF2, 0.48 eV (56%) in RPBE. Of 5 differences over 0.3 eV between those cases, r²SCAN+rVV10 had the right sign in 3, and was off by 0.45 eV (55%) on average. One reference was measured in supercritical CO₂, and one is our slope through two measured rates. No barrier of a metal precursor, or on a nitride, was checked. As a rough test of energies, one molecule's ligand exchanges in r²SCAN+rVV10 released this share of a whole cycle's measured heat, which includes the film's condensation: 72% for Al₂O₃. RPBE has no dispersion term, so can put a state that dispersion binds, as it does a large adsorbed molecule, far too high. The methods' agreement is therefore also counted without it."}, {"for": ["amorphous SiO₂ with 4.1 OH per nm²", "α-cristobalite SiO₂(101) with 4.9 single silanols per nm²"], "about": "Plane-wave PAW DFT on slabs in the DFT code, with no zero-point terms. A learned potential proposed the structures, r²SCAN+rVV10 converged them, and any other method is a single point on those. This sort of step missed our check against measurements. Against 4 measured apparent activation energies, of silanes with silica's OH and of water with Al–CH₃, with zero-point terms added, r²SCAN+rVV10 was off by 0.27 eV on average (31% of their mean size), and too low in 2. On the same structures the error was 0.26 eV (30%) in HSE06-D3(BJ), 0.28 eV (33%) in rev-vdW-DF2, 0.48 eV (56%) in RPBE. Of 5 differences over 0.3 eV between those cases, r²SCAN+rVV10 had the right sign in 3, and was off by 0.45 eV (55%) on average. One reference was measured in supercritical CO₂, and one is our slope through two measured rates. No barrier of a metal precursor, or on a nitride, was checked. As a rough test of energies, one molecule's ligand exchanges in r²SCAN+rVV10 released this share of a whole cycle's measured heat, which includes the film's condensation: 72% for Al₂O₃. RPBE has no dispersion term, so can put a state that dispersion binds, as it does a large adsorbed molecule, far too high. The methods' agreement is therefore also counted without it. A value “on a cluster” is a hybrid's on the slab, corrected to the named method on a cluster that is cut from it, and so isn't independent of that hybrid's."}], "members": [{"member": "amorphous InGaZnO₄ with 6.9 OH per nm²", "note": "Its own record lists a doubt. It lies at whichever site of one amorphous patch its own search chose, so a difference from another member can be that of their sites.", "r²SCAN+rVV10": 0.31, "HSE06-D3(BJ)": 0.46, "rev-vdW-DF2": 0.44, "RPBE": 0.99, "ωB97M-V": 0.58}, {"member": "amorphous SiO₂ with 4.1 OH per nm²", "note": "It lies at whichever site of one amorphous patch its own search chose, so a difference from another member can be that of their sites.", "r²SCAN+rVV10": 0.41, "CCSD(T) on a cluster": 0.85, "HSE06-D3(BJ)": 0.58, "rev-vdW-DF2": 0.52, "RPBE": 1.13, "ωB97M-V": 0.77}, {"member": "α-cristobalite SiO₂(101) with 4.9 single silanols per nm²", "r²SCAN+rVV10": 0.49, "CCSD(T) on a cluster": 0.91, "HSE06-D3(BJ)": 0.64, "rev-vdW-DF2": 0.57, "RPBE": 1.13, "ωB97M-V": 0.85}], "agreement": {"margin": 0.03, "all methods but RPBE and CCSD(T) on a cluster": {"on_each_member's_sign": {"agree": 3, "disagree": 0}, "on_each_pair's_order": {"agree": 3, "disagree": 0}}, "all methods": {"on_each_member's_sign": {"agree": 3, "disagree": 0}, "on_each_pair's_order": {"agree": 2, "disagree": 0, "too_close_to_tell": 1}}, "HSE06-D3(BJ) against r²SCAN+rVV10": {"on_each_member's_sign": {"agree": 3, "disagree": 0}, "on_each_pair's_order": {"agree": 3, "disagree": 0}, "mean_difference": 0.157, "mean_absolute_difference_as_percent_of_the_mean_size": 38.8, "mean_absolute_difference_in_changes_between_members_as_percent_of_their_mean_size": 11.1}, "rev-vdW-DF2 against r²SCAN+rVV10": {"on_each_member's_sign": {"agree": 3, "disagree": 0}, "on_each_pair's_order": {"agree": 3, "disagree": 0}, "mean_difference": 0.107, "mean_absolute_difference_as_percent_of_the_mean_size": 26.4, "mean_absolute_difference_in_changes_between_members_as_percent_of_their_mean_size": 27.8}, "ωB97M-V against r²SCAN+rVV10": {"on_each_member's_sign": {"agree": 3, "disagree": 0}, "on_each_pair's_order": {"agree": 3, "disagree": 0}, "mean_difference": 0.33, "mean_absolute_difference_as_percent_of_the_mean_size": 81.8, "mean_absolute_difference_in_changes_between_members_as_percent_of_their_mean_size": 50.0}, "RPBE against r²SCAN+rVV10": {"on_each_member's_sign": {"agree": 3, "disagree": 0}, "on_each_pair's_order": {"agree": 2, "disagree": 0, "too_close_to_tell": 1}, "mean_difference": 0.68, "mean_absolute_difference_as_percent_of_the_mean_size": 168.6, "mean_absolute_difference_in_changes_between_members_as_percent_of_their_mean_size": 44.4}, "CCSD(T) on a cluster against r²SCAN+rVV10": {"on_each_member's_sign": {"agree": 2, "disagree": 0}, "on_each_pair's_order": {"agree": 1, "disagree": 0}, "mean_difference": 0.43, "mean_absolute_difference_as_percent_of_the_mean_size": 95.6, "mean_absolute_difference_in_changes_between_members_as_percent_of_their_mean_size": 25.0}}}, {"quantity": "the adsorption energy, in eV", "methods_and_checks": [{"for": ["amorphous InGaZnO₄ with 6.9 OH per nm²"], "about": "Plane-wave PAW DFT on slabs in the DFT code, with no zero-point terms. A learned potential proposed the structures, r²SCAN+rVV10 converged them, and any other method is a single point on those. This sort of step missed our check against measurements. Against 4 measured apparent activation energies, of silanes with silica's OH and of water with Al–CH₃, with zero-point terms added, r²SCAN+rVV10 was off by 0.27 eV on average (31% of their mean size), and too low in 2. On the same structures the error was 0.26 eV (30%) in HSE06-D3(BJ), 0.28 eV (33%) in rev-vdW-DF2, 0.48 eV (56%) in RPBE. Of 5 differences over 0.3 eV between those cases, r²SCAN+rVV10 had the right sign in 3, and was off by 0.45 eV (55%) on average. One reference was measured in supercritical CO₂, and one is our slope through two measured rates. No barrier of a metal precursor, or on a nitride, was checked. As a rough test of energies, one molecule's ligand exchanges in r²SCAN+rVV10 released this share of a whole cycle's measured heat, which includes the film's condensation: 72% for Al₂O₃. RPBE has no dispersion term, so can put a state that dispersion binds, as it does a large adsorbed molecule, far too high. The methods' agreement is therefore also counted without it."}, {"for": ["amorphous SiO₂ with 4.1 OH per nm²", "α-cristobalite SiO₂(101) with 4.9 single silanols per nm²"], "about": "Plane-wave PAW DFT on slabs in the DFT code, with no zero-point terms. A learned potential proposed the structures, r²SCAN+rVV10 converged them, and any other method is a single point on those. This sort of step missed our check against measurements. Against 4 measured apparent activation energies, of silanes with silica's OH and of water with Al–CH₃, with zero-point terms added, r²SCAN+rVV10 was off by 0.27 eV on average (31% of their mean size), and too low in 2. On the same structures the error was 0.26 eV (30%) in HSE06-D3(BJ), 0.28 eV (33%) in rev-vdW-DF2, 0.48 eV (56%) in RPBE. Of 5 differences over 0.3 eV between those cases, r²SCAN+rVV10 had the right sign in 3, and was off by 0.45 eV (55%) on average. One reference was measured in supercritical CO₂, and one is our slope through two measured rates. No barrier of a metal precursor, or on a nitride, was checked. As a rough test of energies, one molecule's ligand exchanges in r²SCAN+rVV10 released this share of a whole cycle's measured heat, which includes the film's condensation: 72% for Al₂O₃. RPBE has no dispersion term, so can put a state that dispersion binds, as it does a large adsorbed molecule, far too high. The methods' agreement is therefore also counted without it. A value “on a cluster” is a hybrid's on the slab, corrected to the named method on a cluster that is cut from it, and so isn't independent of that hybrid's."}], "members": [{"member": "amorphous InGaZnO₄ with 6.9 OH per nm²", "note": "Its own record lists a doubt. In its adsorbed state a bond of the surface's own has already changed. It lies at whichever site of one amorphous patch its own search chose, so a difference from another member can be that of their sites.", "r²SCAN+rVV10": -1.13, "HSE06-D3(BJ)": -1.06, "rev-vdW-DF2": -0.91, "RPBE": -0.2, "ωB97M-V": -1.0}, {"member": "amorphous SiO₂ with 4.1 OH per nm²", "note": "It lies at whichever site of one amorphous patch its own search chose, so a difference from another member can be that of their sites.", "r²SCAN+rVV10": -0.68, "CCSD(T) on a cluster": -0.61, "HSE06-D3(BJ)": -0.63, "rev-vdW-DF2": -0.63, "RPBE": -0.33, "ωB97M-V": -0.61}, {"member": "α-cristobalite SiO₂(101) with 4.9 single silanols per nm²", "r²SCAN+rVV10": -0.71, "CCSD(T) on a cluster": -0.65, "HSE06-D3(BJ)": -0.7, "rev-vdW-DF2": -0.66, "RPBE": -0.38, "ωB97M-V": -0.65}], "agreement": {"margin": 0.03, "all methods but RPBE and CCSD(T) on a cluster": {"on_each_member's_sign": {"agree": 3, "disagree": 0}, "on_each_pair's_order": {"agree": 2, "disagree": 0, "too_close_to_tell": 1}}, "all methods": {"on_each_member's_sign": {"agree": 3, "disagree": 0}, "on_each_pair's_order": {"agree": 0, "disagree": 2, "too_close_to_tell": 1}}, "HSE06-D3(BJ) against r²SCAN+rVV10": {"on_each_member's_sign": {"agree": 3, "disagree": 0}, "on_each_pair's_order": {"agree": 2, "disagree": 0, "too_close_to_tell": 1}, "mean_difference": 0.0433, "mean_absolute_difference_as_percent_of_the_mean_size": 5.2, "mean_absolute_difference_in_changes_between_members_as_percent_of_their_mean_size": 13.3}, "rev-vdW-DF2 against r²SCAN+rVV10": {"on_each_member's_sign": {"agree": 3, "disagree": 0}, "on_each_pair's_order": {"agree": 2, "disagree": 0, "too_close_to_tell": 1}, "mean_difference": 0.107, "mean_absolute_difference_as_percent_of_the_mean_size": 12.7, "mean_absolute_difference_in_changes_between_members_as_percent_of_their_mean_size": 37.8}, "ωB97M-V against r²SCAN+rVV10": {"on_each_member's_sign": {"agree": 3, "disagree": 0}, "on_each_pair's_order": {"agree": 2, "disagree": 0, "too_close_to_tell": 1}, "mean_difference": 0.0867, "mean_absolute_difference_as_percent_of_the_mean_size": 10.3, "mean_absolute_difference_in_changes_between_members_as_percent_of_their_mean_size": 15.6}, "RPBE against r²SCAN+rVV10": {"on_each_member's_sign": {"agree": 3, "disagree": 0}, "on_each_pair's_order": {"agree": 0, "disagree": 2, "too_close_to_tell": 1}, "mean_difference": 0.537, "mean_absolute_difference_as_percent_of_the_mean_size": 63.9, "mean_absolute_difference_in_changes_between_members_as_percent_of_their_mean_size": 133.3}, "CCSD(T) on a cluster against r²SCAN+rVV10": {"on_each_member's_sign": {"agree": 2, "disagree": 0}, "on_each_pair's_order": {"agree": 0, "disagree": 0, "too_close_to_tell": 1}, "mean_difference": 0.065, "mean_absolute_difference_as_percent_of_the_mean_size": 9.4, "mean_absolute_difference_in_changes_between_members_as_percent_of_their_mean_size": null}}}, {"quantity": "the reaction energy, in eV", "methods_and_checks": [{"for": ["amorphous InGaZnO₄ with 6.9 OH per nm²"], "about": "Plane-wave PAW DFT on slabs in the DFT code, with no zero-point terms. A learned potential proposed the structures, r²SCAN+rVV10 converged them, and any other method is a single point on those. This sort of step missed our check against measurements. Against 4 measured apparent activation energies, of silanes with silica's OH and of water with Al–CH₃, with zero-point terms added, r²SCAN+rVV10 was off by 0.27 eV on average (31% of their mean size), and too low in 2. On the same structures the error was 0.26 eV (30%) in HSE06-D3(BJ), 0.28 eV (33%) in rev-vdW-DF2, 0.48 eV (56%) in RPBE. Of 5 differences over 0.3 eV between those cases, r²SCAN+rVV10 had the right sign in 3, and was off by 0.45 eV (55%) on average. One reference was measured in supercritical CO₂, and one is our slope through two measured rates. No barrier of a metal precursor, or on a nitride, was checked. As a rough test of energies, one molecule's ligand exchanges in r²SCAN+rVV10 released this share of a whole cycle's measured heat, which includes the film's condensation: 72% for Al₂O₃. RPBE has no dispersion term, so can put a state that dispersion binds, as it does a large adsorbed molecule, far too high. The methods' agreement is therefore also counted without it."}, {"for": ["amorphous SiO₂ with 4.1 OH per nm²", "α-cristobalite SiO₂(101) with 4.9 single silanols per nm²"], "about": "Plane-wave PAW DFT on slabs in the DFT code, with no zero-point terms. A learned potential proposed the structures, r²SCAN+rVV10 converged them, and any other method is a single point on those. This sort of step missed our check against measurements. Against 4 measured apparent activation energies, of silanes with silica's OH and of water with Al–CH₃, with zero-point terms added, r²SCAN+rVV10 was off by 0.27 eV on average (31% of their mean size), and too low in 2. On the same structures the error was 0.26 eV (30%) in HSE06-D3(BJ), 0.28 eV (33%) in rev-vdW-DF2, 0.48 eV (56%) in RPBE. Of 5 differences over 0.3 eV between those cases, r²SCAN+rVV10 had the right sign in 3, and was off by 0.45 eV (55%) on average. One reference was measured in supercritical CO₂, and one is our slope through two measured rates. No barrier of a metal precursor, or on a nitride, was checked. As a rough test of energies, one molecule's ligand exchanges in r²SCAN+rVV10 released this share of a whole cycle's measured heat, which includes the film's condensation: 72% for Al₂O₃. RPBE has no dispersion term, so can put a state that dispersion binds, as it does a large adsorbed molecule, far too high. The methods' agreement is therefore also counted without it. A value “on a cluster” is a hybrid's on the slab, corrected to the named method on a cluster that is cut from it, and so isn't independent of that hybrid's."}], "members": [{"member": "amorphous InGaZnO₄ with 6.9 OH per nm²", "note": "Its own record lists a doubt. It lies at whichever site of one amorphous patch its own search chose, so a difference from another member can be that of their sites.", "r²SCAN+rVV10": -1.41, "HSE06-D3(BJ)": -1.24, "rev-vdW-DF2": -1.27, "RPBE": -0.8, "ωB97M-V": -1.31}, {"member": "amorphous SiO₂ with 4.1 OH per nm²", "note": "It lies at whichever site of one amorphous patch its own search chose, so a difference from another member can be that of their sites.", "r²SCAN+rVV10": -1.33, "CCSD(T) on a cluster": -1.24, "HSE06-D3(BJ)": -1.16, "rev-vdW-DF2": -1.24, "RPBE": -1.02, "ωB97M-V": -1.22}, {"member": "α-cristobalite SiO₂(101) with 4.9 single silanols per nm²", "r²SCAN+rVV10": -1.42, "HSE06-D3(BJ)": -1.27, "rev-vdW-DF2": -1.34, "RPBE": -1.04, "ωB97M-V": -1.34}], "agreement": {"margin": 0.03, "all methods but RPBE and CCSD(T) on a cluster": {"on_each_member's_sign": {"agree": 3, "disagree": 0}, "on_each_pair's_order": {"agree": 1, "disagree": 0, "too_close_to_tell": 2}}, "all methods": {"on_each_member's_sign": {"agree": 3, "disagree": 0}, "on_each_pair's_order": {"agree": 0, "disagree": 1, "too_close_to_tell": 2}}, "HSE06-D3(BJ) against r²SCAN+rVV10": {"on_each_member's_sign": {"agree": 3, "disagree": 0}, "on_each_pair's_order": {"agree": 2, "disagree": 0, "too_close_to_tell": 1}, "mean_difference": 0.163, "mean_absolute_difference_as_percent_of_the_mean_size": 11.8, "mean_absolute_difference_in_changes_between_members_as_percent_of_their_mean_size": 22.2}, "rev-vdW-DF2 against r²SCAN+rVV10": {"on_each_member's_sign": {"agree": 3, "disagree": 0}, "on_each_pair's_order": {"agree": 1, "disagree": 0, "too_close_to_tell": 2}, "mean_difference": 0.103, "mean_absolute_difference_as_percent_of_the_mean_size": 7.5, "mean_absolute_difference_in_changes_between_members_as_percent_of_their_mean_size": 66.7}, "ωB97M-V against r²SCAN+rVV10": {"on_each_member's_sign": {"agree": 3, "disagree": 0}, "on_each_pair's_order": {"agree": 2, "disagree": 0, "too_close_to_tell": 1}, "mean_difference": 0.0967, "mean_absolute_difference_as_percent_of_the_mean_size": 7.0, "mean_absolute_difference_in_changes_between_members_as_percent_of_their_mean_size": 33.3}, "RPBE against r²SCAN+rVV10": {"on_each_member's_sign": {"agree": 3, "disagree": 0}, "on_each_pair's_order": {"agree": 0, "disagree": 1, "too_close_to_tell": 2}, "mean_difference": 0.433, "mean_absolute_difference_as_percent_of_the_mean_size": 31.2, "mean_absolute_difference_in_changes_between_members_as_percent_of_their_mean_size": 333.3}}}]}